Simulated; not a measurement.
{"formula": "Sr8V6O19", "space_group": "C2", "property": "electric field gradients and quadrupole couplings", "method": {"name": "r²SCAN+U (U = 1 eV on V)", "program": "dft", "known_error": "In our tests on 74 crystals, none a known magnet or with a U, 83 quadrupole couplings lay typically 10% from the measured ones, but small ones can be far off, and in four salts with nearly degenerate d orbitals Fe's Mössbauer splittings were mostly 1.6 to 3 times too large."}, "notes": ["The gradients are for atoms at rest. Vzz is the tensor's principal value of largest size. A coupling is the size of eQVzz/h, for the isotope's tabulated quadrupole moment Q (Stone, IAEA, INDC(NDS)-0833, 2021). A site's number counts its element's sites in the structure's order.", "The gradients are those of the magnetic state, whose order, uneven filling of the orbitals or slight distortion can give a site a gradient or an asymmetry that the structure's symmetry forbids. Where it makes a site's atoms differ, the largest is given. An NQR line leaves out the hyperfine field of that order, which would split it.", "The remaining notes are on the crystal's structure and ground state.", "In our tests on oxides, the gap in r²SCAN with a U missed measured ones by 0.5 eV on average, and was about as often too wide as too narrow.", "r²SCAN+U can choose the wrong magnetic order, or give one to a crystal that really has none.", "With a U, an order of the d orbitals can distort a crystal far more than it really does."], "caution": "Some of these results are doubtful; see the notes after them.", "structure": {"cell": {"a": 5.508, "b": 27.865, "c": 5.508, "beta": 90.47}, "sites": [["Sr", "2a", 0, 0, 0], ["Sr", "2a", 0, 0.1324, 0], ["Sr", "2a", 0, 0.7281, 0], ["Sr", "2a", 0, 0.8626, 0], ["Sr", "2b", 0, 0.229, 0.5], ["Sr", "2b", 0, 0.3627, 0.5], ["Sr", "2b", 0, 0.4995, 0.5], ["Sr", "2b", 0, 0.6303, 0.5], ["V", "2a", 0, 0.2924, 0], ["V", "2a", 0, 0.4273, 0], ["V", "2a", 0, 0.57, 0], ["V", "2b", 0, 0.0729, 0.5], ["V", "2b", 0, 0.7849, 0.5], ["V", "2b", 0, 0.9385, 0.5], ["O", "2a", 0, 0.2222, 0], ["O", "2a", 0, 0.3623, 0], ["O", "2a", 0, 0.4928, 0], ["O", "2a", 0, 0.64, 0], ["O", "2b", 0, 0.1413, 0.5], ["O", "2b", 0, 0.7193, 0.5], ["O", "2b", 0, 0.9994, 0.5], ["O", "4c", 0.2314, 0.7977, 0.7304], ["O", "4c", 0.2394, 0.5674, 0.2387], ["O", "4c", 0.2404, 0.9246, 0.7403], ["O", "4c", 0.2405, 0.9245, 0.2597], ["O", "4c", 0.247, 0.7938, 0.2519], ["O", "4c", 0.2483, 0.0669, 0.2524]], "relaxed_in": "r²SCAN+U (U = 1 eV on V)", "starting_structure": "a calculated one from the Materials Project"}, "values": {"sites": {"Sr1": {"Vzz_1e21_V_per_m2": 1.67, "asymmetry": 0.16, "isotope": "87Sr", "quadrupole_coupling_size_MHz": 12.3, "highest_NQR_line_MHz": 2.05}, "Sr2": {"Vzz_1e21_V_per_m2": -4.15, "asymmetry": 0.22, "isotope": "87Sr", "quadrupole_coupling_size_MHz": 30.6, "highest_NQR_line_MHz": 5.08}, "Sr3": {"Vzz_1e21_V_per_m2": -5.42, "asymmetry": 0.66, "isotope": "87Sr", "quadrupole_coupling_size_MHz": 40.0, "highest_NQR_line_MHz": 6.42}, "Sr4": {"Vzz_1e21_V_per_m2": 6.01, "asymmetry": 0.45, "isotope": "87Sr", "quadrupole_coupling_size_MHz": 44.3, "highest_NQR_line_MHz": 7.27}, "Sr5": {"Vzz_1e21_V_per_m2": -5.81, "asymmetry": 0.64, "isotope": "87Sr", "quadrupole_coupling_size_MHz": 42.9, "highest_NQR_line_MHz": 6.9}, "Sr6": {"Vzz_1e21_V_per_m2": 5.97, "asymmetry": 0.43, "isotope": "87Sr", "quadrupole_coupling_size_MHz": 44.0, "highest_NQR_line_MHz": 7.22}, "Sr7": {"Vzz_1e21_V_per_m2": 1.68, "asymmetry": 0.11, "isotope": "87Sr", "quadrupole_coupling_size_MHz": 12.4, "highest_NQR_line_MHz": 2.06}, "Sr8": {"Vzz_1e21_V_per_m2": -3.39, "asymmetry": 0.29, "isotope": "87Sr", "quadrupole_coupling_size_MHz": 25.0, "highest_NQR_line_MHz": 4.13}, "V1": {"Vzz_1e21_V_per_m2": -2.97, "asymmetry": 0.82, "Vzz_axis": "towards a neighbouring O", "isotope": "51V", "quadrupole_coupling_size_MHz": 3.74, "highest_NQR_line_MHz": 0.743}, "V2": {"Vzz_1e21_V_per_m2": 2.11, "asymmetry": 0.64, "Vzz_axis": "at 90° to its shortest bond (to O)", "isotope": "51V", "quadrupole_coupling_size_MHz": 2.66, "highest_NQR_line_MHz": 0.545}, "V3": {"Vzz_1e21_V_per_m2": -2.64, "asymmetry": 0.12, "Vzz_axis": "towards a neighbouring O", "isotope": "51V", "quadrupole_coupling_size_MHz": 3.32, "highest_NQR_line_MHz": 0.711}, "V4": {"Vzz_1e21_V_per_m2": -6.04, "asymmetry": 0.67, "Vzz_axis": "towards a neighbouring O", "isotope": "51V", "quadrupole_coupling_size_MHz": 7.59, "highest_NQR_line_MHz": 1.55}, "V5": {"Vzz_1e21_V_per_m2": 4.81, "asymmetry": 0.95, "Vzz_axis": "along b (towards a neighbouring O)", "isotope": "51V", "quadrupole_coupling_size_MHz": 6.04, "highest_NQR_line_MHz": 1.17}, "V6": {"Vzz_1e21_V_per_m2": 15.3, "asymmetry": 0.15, "Vzz_axis": "along b (towards a neighbouring O)", "isotope": "51V", "quadrupole_coupling_size_MHz": 19.3, "highest_NQR_line_MHz": 4.12}, "O1": {"Vzz_1e21_V_per_m2": -0.56, "asymmetry": 0.41, "isotope": "17O", "quadrupole_coupling_size_MHz": 0.344, "highest_NQR_line_MHz": 0.1}, "O2": {"Vzz_1e21_V_per_m2": 0.91, "asymmetry": 0.28, "isotope": "17O", "quadrupole_coupling_size_MHz": 0.565, "highest_NQR_line_MHz": 0.167}, "O3": {"Vzz_1e21_V_per_m2": 1.03, "asymmetry": 0.49, "isotope": "17O", "quadrupole_coupling_size_MHz": 0.635, "highest_NQR_line_MHz": 0.183}, "O4": {"Vzz_1e21_V_per_m2": 2.72, "asymmetry": 0.39, "isotope": "17O", "quadrupole_coupling_size_MHz": 1.68, "highest_NQR_line_MHz": 0.491}, "O5": {"Vzz_1e21_V_per_m2": -1.6, "asymmetry": 0.08, "isotope": "17O", "quadrupole_coupling_size_MHz": 0.993, "highest_NQR_line_MHz": 0.298}, "O6": {"Vzz_1e21_V_per_m2": -3.84, "asymmetry": 0.72, "isotope": "17O", "quadrupole_coupling_size_MHz": 2.37, "highest_NQR_line_MHz": 0.658}, "O7": {"Vzz_1e21_V_per_m2": 1.88, "asymmetry": 0.05, "isotope": "17O", "quadrupole_coupling_size_MHz": 1.16, "highest_NQR_line_MHz": 0.349}, "O8": {"Vzz_1e21_V_per_m2": 4.01, "asymmetry": 0.83, "isotope": "17O", "quadrupole_coupling_size_MHz": 2.48, "highest_NQR_line_MHz": 0.675}, "O9": {"Vzz_1e21_V_per_m2": 2.31, "asymmetry": 0.7, "isotope": "17O", "quadrupole_coupling_size_MHz": 1.43, "highest_NQR_line_MHz": 0.399}, "O10": {"Vzz_1e21_V_per_m2": -6.05, "asymmetry": 0.78, "isotope": "17O", "quadrupole_coupling_size_MHz": 3.75, "highest_NQR_line_MHz": 1.03}, "O11": {"Vzz_1e21_V_per_m2": -6.49, "asymmetry": 0.7, "isotope": "17O", "quadrupole_coupling_size_MHz": 4.02, "highest_NQR_line_MHz": 1.12}, "O12": {"Vzz_1e21_V_per_m2": 3.57, "asymmetry": 0.98, "isotope": "17O", "quadrupole_coupling_size_MHz": 2.21, "highest_NQR_line_MHz": 0.586}, "O13": {"Vzz_1e21_V_per_m2": 3.74, "asymmetry": 0.48, "isotope": "17O", "quadrupole_coupling_size_MHz": 2.31, "highest_NQR_line_MHz": 0.666}}}, "ground_state": {"method": "r²SCAN+U", "program": "dft", "energy_above_hull_meV_per_atom": 6, "magnetic_order": "ferrimagnetic"}, "notes_on_the_results": {"notes": ["By Löwdin's projections, V4's d orbitals hold 3.31 electrons, and dxy + dx²−y² − (dxz + dyz)/2 − dz² is −0.56, with z along the axis of Vzz; V5's d orbitals hold 3.28 electrons, and dxy + dx²−y² − (dxz + dyz)/2 − dz² is −0.27, with z along the axis of Vzz; V6's d orbitals hold 3.29 electrons, and dxy + dx²−y² − (dxz + dyz)/2 − dz² is +0.59, with z along the axis of Vzz. These counts move charge from anions to cations, so they compare only between sites with like neighbours, and to about 0.03 electron. A positive imbalance makes Vzz more positive, but uneven p orbitals, which aren't counted, often outweigh it.", "Where the asymmetry is near 1, Vzz's sign and axis say little.", "The remaining notes are on the crystal's structure and ground state.", "The crystal's relaxation began in space group Amm2 with 33 atoms in the primitive cell, and didn't keep that symmetry.", "The electrons with a U may settle in several states, and this is the lowest that a search found in this cell."]}, "run_times": {"this_property": ["r²SCAN+U single point with electric field gradients (33 atoms, 112 k-points, spin-polarised): 3.0 min on 16 vCPUs (AMD EPYC).", "r²SCAN+U single point (33 atoms, 112 k-points, spin-polarised): 3.1 min on 16 vCPUs (AMD EPYC).", "Together these used 96 vCPU-minutes."]}}